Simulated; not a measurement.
{"material": "amorphous Hf₄₄Y₃₆Ta₂₀ oxide", "family": "amorphous high-κ oxides", "design": {"base": "Hf", "second": "Y", "second_percent": 36, "third": "Ta", "third_percent": 20, "fourth": null, "fourth_percent": 0, "nitrogen": 0}, "nominal_atomic_percent": {"Hf": 15.07, "O": 65.75, "Ta": 6.85, "Y": 12.33}, "method": "One cell of this glass, which learned potentials quenched from the melt and DFT then relaxed. One cell's values scatter about the glass's. Springs kept the hot anions from pairing. So fast a quench leaves more disorder than a real glass has, and the composition may really crystallise or unmix. VASP then calculated the cells in r²SCAN+rVV10 at one k-point, without spin. A cell counts as relaxed if no force is over 0.15 eV/Å. A learned potential proposes how the ions follow a strain or a field, and directions in which it slides are pinned. That can leave one cell's modulus a fifth too high. The moduli are Voigt's averages, an upper bound. Neighbours are counted within 1.32 times the cation's usual distance to its three nearest anions, and their means are over the cations. The mean bond length averages each kind of bond's median. The formation energy is from the elements' crystals and molecules, whose runs had their own cutoff and k-meshes, with no correction. The electrons' responses are plain r²SCAN's. The spectrum is of independent electrons on a finer mesh, with the empty bands raised by HSE06's shift. Tauc's line is fitted where α is 30,000 to 200,000 per cm, and no gap is given where it ends well below the cells' lowest transitions. The index is at 633 nm, from ε∞ in a finite field, with that spectrum's dispersion.", "check_against_measurements": {"summary": "Against measurements on dense films and bulk glasses of oxides and oxynitrides, this method's mean error, and its root-mean-square error in a change, were: density 1% low and 5% (45 cases); Young's modulus 18% low and 21% (29 cases); index 1% high and 3% (34 cases); dielectric constant κ 3% low and 37% (76 cases); Tauc gap 13% low and 23% (31 cases, and 1 with no value). Over amorphous materials of all sorts, they were 1% high and 2% for 50 bond lengths, and 1% high and 13% for 53 coordination numbers. No formation energy or thermal conductivity was compared.", "properties": {"density": {"bar": "met", "least_change_taken_as_resolved": "12%"}, "Young's modulus": {"bar": "missed, with an error in a change of 21% (23% among films), against a bar of 11% and 64% for predicting no change", "least_change_taken_as_resolved": "26%"}, "refractive index": {"bar": "missed, with an error in a change of 4.1% among films, against a bar of 3.5% and 19% for predicting no change", "least_change_taken_as_resolved": "7%"}, "dielectric constant κ": {"bar": "missed, with an error in a change of 37% (45% among films), against a bar of 15% and 90% for predicting no change", "least_change_taken_as_resolved": "57%"}, "Tauc gap": {"bar": "missed, with an error in a change of 23%, against a bar of 9% and 39% for predicting no change", "least_change_taken_as_resolved": "26%"}, "mean bond length": {"bar": "missed, with an error in a change of 2.7% among films, against a bar of 2% and 22% for predicting no change", "least_change_taken_as_resolved": "4%"}, "mean coordination number": {"bar": "missed, with an error in a change of 13% (15% among films), against a bar of 10% and 69% for predicting no change", "least_change_taken_as_resolved": "17%"}}}, "atoms_in_the_cell": {"Hf": 15, "O": 63, "Ta": 6, "Y": 12}, "density_g_per_cm3": 7.975, "youngs_modulus_gpa": 124.954, "mean_coordination": 6.606, "mean_bond_length_angstrom": 2.167, "formation_energy_ev_per_atom": -3.667, "static_dielectric_constant": 19.779, "refractive_index": 2.083, "tauc_gap_ev": 5.058, "bulk_modulus_gpa": 122.694, "shear_modulus_gpa": 46.966, "electronic_dielectric_constant": 4.207, "hse06_gap_between_levels_at_gamma_ev": 4.926, "failures": [], "structure_from_the_learned_potential": {"cubic_cell_side_angstrom": 10.699, "positions_angstrom": {"Hf": [[7.185, 2.684, 5.609], [3.849, 0.307, 0.891], [2.253, 6.44, 9.08], [7.583, 6.202, 5.707], [2.874, 3.955, 0.508], [6.205, 5.153, 0.541], [0.864, 2.168, 2.499], [9.441, 0.349, 4.721], [4.82, 0.984, 4.403], [6.258, 9.96, 6.745], [1.524, 1.475, 6.31], [1.703, 9.904, 3.578], [4.115, 4.273, 6.364], [9.146, 10.527, 1.347], [6.632, 10.081, 10.369]], "O": [[5.967, 3.775, 7.189], [2.166, 0.323, 7.956], [4.822, 8.473, 6.916], [2.531, 10.199, 10.22], [2.945, 0.445, 5.003], [8.087, 10.291, 5.976], [4.88, 9.32, 1.008], [8.616, 9.551, 3.285], [8.692, 4.889, 7.154], [8.545, 8.874, 0.103], [0.723, 1.096, 4.288], [9.564, 8.782, 8.399], [7.193, 10.456, 8.455], [9.672, 6.578, 10.056], [7.697, 7.366, 4.042], [0.776, 3.361, 6.104], [6.804, 1.682, 3.926], [7.712, 4.44, 4.742], [4.739, 1.149, 2.459], [5.47, 1.029, 10.597], [4.698, 10.466, 8.33], [3.014, 8.493, 3.24], [1.865, 7.144, 0.263], [3.574, 5.627, 7.717], [0.902, 2.464, 0.486], [5.589, 6.089, 5.944], [7.556, 7.469, 7.328], [2.401, 8.643, 6.33], [5.02, 3.9, 1.718], [0.127, 9.209, 2.113], [9.833, 6.623, 5.134], [3.009, 5.277, 4.927], [7.092, 10.49, 1.679], [9.835, 6.665, 2.204], [10.652, 3.928, 2.779], [10.642, 0.036, 10.317], [5.486, 9.698, 4.595], [1.453, 8.399, 8.658], [7.781, 4.199, 1.337], [6.29, 3.372, 9.814], [9.091, 2.258, 5.214], [2.673, 3.08, 2.525], [4.679, 3.251, 4.585], [8.209, 0.909, 10.563], [1.509, 4.651, 9.876], [9.592, 1.302, 2.558], [4.711, 6.322, 3.279], [3.205, 2.09, 10.212], [10.592, 0.218, 6.5], [2.079, 0.425, 2.039], [2.684, 5.402, 1.962], [3.804, 7.872, 9.227], [7.171, 5.748, 9.373], [4.16, 5.402, 10.399], [5.718, 1.187, 6.32], [9.241, 3.786, 9.624], [0.852, 6.147, 7.614], [7.981, 2.255, 7.628], [3.274, 2.659, 7.139], [0.46, 1.99, 8.411], [0.11, 9.038, 4.647], [6.471, 8.201, 9.575], [6.14, 6.931, 1.292]], "Ta": [[3.176, 9.295, 8.051], [8.289, 7.608, 9.231], [3.871, 4.621, 3.285], [7.695, 3.877, 8.603], [9.592, 7.847, 3.565], [1.442, 1.111, 9.786]], "Y": [[10.006, 4.272, 4.777], [0.301, 8.474, 10.619], [3.768, 7.31, 1.277], [0.13, 4.199, 8.081], [6.442, 8.731, 2.788], [9.814, 4.844, 0.894], [9.222, 0.46, 8.327], [3.915, 7.49, 5.088], [4.953, 1.933, 8.529], [5.425, 6.75, 8.218], [0.265, 8.098, 6.773], [6.715, 2.095, 1.638]]}}, "structure_relaxed_by_dft": {"cubic_cell_side_angstrom": 10.672, "positions_angstrom": {"Hf": [[7.16, 2.678, 5.596], [3.834, 0.318, 0.897], [2.223, 6.423, 9.04], [7.561, 6.201, 5.68], [2.861, 3.944, 0.505], [6.201, 5.128, 0.544], [0.864, 2.156, 2.494], [9.406, 0.36, 4.696], [4.827, 0.958, 4.408], [6.258, 9.906, 6.747], [1.518, 1.48, 6.305], [1.712, 9.887, 3.601], [4.105, 4.26, 6.349], [9.119, 10.496, 1.346], [6.6, 10.055, 10.349]], "O": [[5.941, 3.75, 7.195], [2.168, 0.315, 7.951], [4.792, 8.437, 6.913], [2.505, 10.161, 10.209], [2.945, 0.443, 4.997], [8.073, 10.257, 5.963], [4.864, 9.303, 0.986], [8.578, 9.533, 3.273], [8.652, 4.89, 7.13], [8.514, 8.85, 0.111], [0.722, 1.094, 4.287], [9.537, 8.787, 8.399], [7.178, 10.449, 8.444], [9.654, 6.559, 10.016], [7.67, 7.359, 4.026], [0.779, 3.361, 6.063], [6.812, 1.645, 3.925], [7.681, 4.437, 4.732], [4.729, 1.132, 2.466], [5.453, 1.034, 10.573], [4.696, 10.421, 8.331], [3.03, 8.489, 3.216], [1.843, 7.11, 0.255], [3.545, 5.611, 7.698], [0.908, 2.472, 0.487], [5.57, 6.049, 5.946], [7.528, 7.482, 7.296], [2.386, 8.633, 6.289], [5.029, 3.887, 1.73], [0.109, 9.189, 2.11], [9.798, 6.619, 5.116], [3.011, 5.263, 4.91], [7.066, 10.461, 1.68], [9.813, 6.641, 2.181], [10.64, 3.92, 2.766], [10.598, 0.058, 10.296], [5.471, 9.649, 4.609], [1.444, 8.383, 8.625], [7.786, 4.186, 1.33], [6.274, 3.365, 9.809], [9.075, 2.264, 5.212], [2.677, 3.069, 2.53], [4.695, 3.228, 4.587], [8.173, 0.927, 10.558], [1.497, 4.638, 9.841], [9.565, 1.302, 2.563], [4.719, 6.313, 3.264], [3.198, 2.077, 10.2], [10.574, 0.191, 6.482], [2.066, 0.42, 2.044], [2.688, 5.389, 1.952], [3.786, 7.844, 9.227], [7.152, 5.738, 9.344], [4.16, 5.378, 10.37], [5.711, 1.167, 6.318], [9.225, 3.765, 9.592], [0.822, 6.15, 7.578], [7.966, 2.248, 7.599], [3.256, 2.641, 7.123], [0.472, 1.988, 8.361], [0.107, 9.02, 4.623], [6.443, 8.184, 9.539], [6.139, 6.92, 1.272]], "Ta": [[3.173, 9.256, 8.021], [8.266, 7.599, 9.209], [3.877, 4.599, 3.274], [7.669, 3.867, 8.578], [9.566, 7.838, 3.535], [1.442, 1.106, 9.755]], "Y": [[9.978, 4.281, 4.749], [0.301, 8.463, 10.591], [3.763, 7.296, 1.238], [0.121, 4.197, 8.042], [6.397, 8.696, 2.779], [9.829, 4.816, 0.876], [9.206, 0.474, 8.299], [3.911, 7.469, 5.064], [4.954, 1.919, 8.51], [5.402, 6.717, 8.214], [0.243, 8.118, 6.748], [6.725, 2.085, 1.625]]}}, "run_times": ["melt and quench on the learned potential PET-MAD-S 1.6 (with VASP's single points, to correct its pressure), 6 runs (96 to 102 atoms): 8,021 to 13,708 s each on 4 vCPUs (AMD EPYC).", "r²SCAN+rVV10 relaxation in VASP, 6 runs (96 to 102 atoms): 534 to 3,832 s each on 16 vCPUs (AMD EPYC).", "r²SCAN response to a field in VASP, 4 runs (96 to 102 atoms): 1,324 to 2,519 s each on 16 vCPUs (AMD EPYC, Intel Xeon).", "r²SCAN+rVV10 force constants in VASP, 4 runs (96 to 102 atoms): 577 to 818 s each on 16 vCPUs (AMD EPYC).", "r²SCAN+rVV10 elastic constants in VASP, 6 runs (96 to 102 atoms): 973 to 1,851 s each on 16 vCPUs (AMD EPYC).", "HSE06 levels in VASP, 4 runs (96 to 102 atoms): 271 to 591 s each on 16 vCPUs (AMD EPYC, Intel Xeon).", "r²SCAN optical spectrum in VASP, 4 runs (96 to 102 atoms): 630 to 1,066 s each on 16 vCPUs (AMD EPYC)."]}